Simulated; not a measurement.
{"formula": "Zr3AlC", "space_group": "Cmcm", "property": "surface energy and work function", "of": {"face": "(0 1 1)", "termination": "Zr, with Zr at 0.26 Å, Zr at 0.87 Å and Al2C2 at 1.48 Å beneath it as cut"}, "method": {"name": "r²SCAN on a slab", "program": "dft", "known_error": "In our r²SCAN tests, work functions were 0.2 eV too low on average and up to 0.7 (37 faces of 16 crystals), and five elements' mean surface energies within 21% of measurement; compounds' are untested."}, "notes": ["The surface stress is rough: in our test on one face of a metal, it went from 0.8 to 1.9 N/m with the mesh and the thickness.", "The cut breaks 23.7 Zr–Zr (3.25 to 3.41 Å), 15.8 Zr–Al (2.93 to 3.44 Å) and 4.0 Zr–C (2.34 Å) bonds per nm², for the two new faces together.", "The slab is bare and stoichiometric. A learned potential (PET-OMat) chose its cut and starting positions, from which r²SCAN relaxed it. A reconstruction may have been missed, and no other thickness was tried."], "values": {"surface_energy_J_per_m2": 1.85, "work_function_eV": 3.58, "tensile_surface_stress_averaged_over_directions_N_per_m": 1.8, "outer_atoms_move_out_from_slab_middle_A": {"Zr": -0.22}}, "structure": {"cell": {"a": 3.409, "b": 11.671, "c": 9.15}, "sites": [["Zr", "4c", 0, 0.0439, 0.25], ["Zr", "8f", 0, 0.3722, 0.0419], ["Al", "4c", 0, 0.7491, 0.25], ["C", "4a", 0, 0, 0]], "relaxed_in": "r²SCAN", "starting_structure": "a calculated one from the Alexandria database", "slab": {"atoms": 30, "thickness_A": 10.8, "surface_cell": {"a": 3.41, "b": 14.83, "gamma": 90.0}}}, "ground_state": {"method": "r²SCAN", "program": "dft", "energy_above_hull_meV_per_atom": 2, "magnetic_order": "none"}, "run_times": {"this_property": ["The learned potential PET-OMat, first guess at the structure, which DFT may not use (10 atoms): 7 s on 4 vCPUs (Intel Xeon).", "The learned potential PET-OMat, screening and relaxations of candidate slabs, 3 runs (at most 112 atoms): from 36 s (1 face) to 2.8 min (14 faces) on 16 vCPUs, summing to 4.1 min.", "r²SCAN relaxation in a fixed cell, 2 runs (cell with vacuum): 48 s (30 atoms, 33 k-points, 6 steps) and 56 s (20 atoms, 66 k-points, 5 steps) on 16 vCPUs.", "r²SCAN single point, 2 runs (cell with vacuum): 50 s (30 atoms, 64 k-points) and 55 s (20 atoms, 144 k-points) on 16 vCPUs (AMD EPYC).", "r²SCAN single point, 5 runs: from 43 s (10 atoms, 1,152 k-points) to 3.8 min (30 atoms, 96 k-points, cell with vacuum) on 4 vCPUs, summing to 9.7 min.", "r²SCAN relaxation in a fixed cell, 2 runs (30 atoms, 44 k-points, cell with vacuum): 1.9 min (4 steps) and 3.1 min (5 steps) on 4 vCPUs (Intel Xeon).", "Together these used 3.0 vCPU-hours.", "These runs were for 4 cuts of its faces together."]}}